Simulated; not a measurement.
{"formula": "GdCuO3", "space_group": "Pnma", "property": "Bader charges", "method": {"name": "r²SCAN, with Bader's analysis of the density", "program": "our DFT code", "known_error": "In our tests on over 100 crystals, our DFT code's and VASP's mean charges of an element differed by 0.01 e in the median, and by about 0.3 e at most, in perchlorates, where our DFT code's match a calculation with all the electrons."}, "notes": ["Sites are numbered by element in the order of the structure's list, and are given only where an element's atoms differ by 0.05 e or more.", "A Bader charge is not an oxidation state: in a salt it's usually smaller, and in an alloy it also counts how the atoms share the space.", "Our own script averages the atoms' charges, and gives any maximum of the density on a bond between two like atoms of a non-metal or metalloid to those atoms.", "The remaining notes are on the crystal's structure and ground state.", "r²SCAN can choose the wrong magnetic order, or give one to a crystal that really has none."], "caution": "The crystal's structure or ground state is in some doubt; see the notes after the results.", "structure": {"cell": {"a": 6.292, "b": 7.027, "c": 5.253}, "sites": [["Gd", "4c", 0.1034, 0.25, 0.4747], ["Cu", "4a", 0, 0, 0], ["O", "4c", 0.4608, 0.25, 0.6132], ["O", "8d", 0.1554, 0.5476, 0.7113]], "relaxed_in": "r²SCAN", "starting_structure": "a calculated one from the Open Quantum Materials Database"}, "values": {"mean_charges_e": {"Gd": 2.19, "Cu": 1.29, "O": -1.16}, "charges_of_unlike_sites_e": {"O1": -1.1, "O2": -1.19}, "mean_basin_volumes_Å3": {"Gd": 13.7, "Cu": 8.3, "O": 12.0}}, "ground_state": {"method": "r²SCAN", "program": "our DFT code", "energy_above_hull_meV_per_atom": 28, "magnetic_order": "antiferromagnetic", "kind_of_order_is_decided_in_this_method": false}, "notes_on_the_results": {"notes": ["The remaining notes are on the crystal's structure and ground state.", "Learned potentials relaxed some other structures of this formula and put them higher, and DFT didn't calculate them, so one may still be lower.", "The magnetic order is undecided, since the lowest states are too close to rank with confidence.", "In r²SCAN, a gap as narrow as this crystal's is often half the real one, or less."]}, "run_times": {"this_property": ["Our DFT code, r²SCAN single point with Bader charges (20 atoms, 160 k-points, spin-polarised): 60 s on 16 vCPUs (AMD EPYC)."]}}